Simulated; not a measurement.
{"material": "monolayer SnSe₂ on Y(0001)", "family": "contacts to monolayer semiconductors", "design": {"channel": "SnSe2", "contact": "Y", "face": null}, "system": "monolayer SnSe₂ on Y(0001)", "channel": "SnSe₂", "contact": "Y", "contact_structure": "hcp", "contact_face": "(0001)", "method": "One unstrained sheet on a slab of the contact, relaxed in r²SCAN+rVV10 by our DFT code, with 0.1 eV of Gaussian smearing, from a structure that the learned potential PET-MAD had chosen and relaxed. The free sheet's HSE06 band edges, with spin–orbit shifts from r²SCAN in VASP, are placed by the electrostatic potential at the sheet's innermost atoms. The values are the cells' weighted mean.", "check_against_measurements": {"summary": "Against published spectra of 18 monolayers on clean conductors (such as those of Bruix et al.), hole barriers were 0.20 eV off (root mean square, and 0.64 at worst), and the change from one channel to another 0.13 eV off, while three monolayer transistors' electron barriers (Xing et al. and Liu et al.) were 0.16 to 0.63 eV under the calculated ones. The change from one contact to another is much less sure: in those spectra it was 0.23 eV off, no better than predicting no change (0.20), and in devices, mostly of thicker flakes that were calculated as one sheet, it was 0.34 eV off against 0.42, a gain that rests on one laboratory's series, with only 5 of 14 large calculated changes measured at half their size or more. One more measured contact gave no result, as its relaxation didn't settle. A later comparison, with one spectrum each of MoSSe, WSSe, PtTe₂, phosphorene, arsenene and PbI₂ (such as that of Sakano et al.), was worse: their hole barriers were 0.38 eV off (0.73 for phosphorene), and a change of channel 0.41 eV, against 0.73 for predicting none. Beyond those, only the dichalcogenides of Mo and W, PtSe₂, InSe and GaSe were compared. The other properties, the metallic compounds and most of the other contacts weren't.", "properties": {"electron barrier": {"bar": "missed, with an error of 0.23 eV in a change of contact in spectra, against 0.20 for predicting no change, though it met the bar in devices and, over all the spectra, for a change of channel", "least_change_taken_as_resolved": "0.45 eV"}, "hole barrier": {"bar": "missed, with an error of 0.23 eV in a change of contact in spectra, against 0.20 for predicting no change, though it met the bar in devices and, over all the spectra, for a change of channel", "least_change_taken_as_resolved": "0.45 eV"}}, "failed": {"a barrier's change between two contacts, against spectra": "an error in a change of 0.23 eV, against a bar of 0.40 and 0.20 for predicting no change, though it beat that against devices"}}, "limits": "This is an ideal, clean and static contact to an undoped sheet, unlike a metal that is evaporated straight onto one. The free sheet's edges are moved rigidly, which leaves out the contact's screening of the gap and the mixing of their states. Barriers read from transistors can be far lower. Only pure Fe, Co and Ni have spin, and no charge density wave is looked for, though a contact's free top layer can relax into one. The sheet can shift one thin slab's work function by up to about 0.3 eV.", "caution": "Some of these results are doubtful; see the notes after them.", "definitions": "The electron barrier is the sheet's conduction edge less the Fermi level, and the hole barrier the Fermi level less its valence edge. The spacing is between the two facing planes of atoms. The work of separation parts the two without letting either relax.", "free_sheet": {"structure": "1T", "lattice_A": [3.816, 3.816], "ionisation_energy_eV": 6.482, "electron_affinity_eV": 5.047}, "values": {"electron_barrier_eV": -0.063, "hole_barrier_eV": 1.498, "work_function_of_slab_underside_eV": 3.335, "vacuum_level_change_on_adding_sheet_eV": 1.676, "rigid_work_of_separation_J_per_m2": 8.464, "spacing_between_outer_planes_A": 0.974}, "cells": [{"contact_thickness": "4 planes", "contact_strains": [-0.0006, -0.0006], "area_A2": 151.35, "weight": 0.5, "values": {"electron_barrier_eV": -0.069, "hole_barrier_eV": 1.504, "work_function_of_slab_underside_eV": 3.335, "vacuum_level_change_on_adding_sheet_eV": 1.67, "rigid_work_of_separation_J_per_m2": 8.465, "spacing_between_outer_planes_A": 0.974}, "largest_force_eV_per_A": 0.023, "structure_from_learned_potential": {"cell_A": [[0.0, 13.22, 0.0], [-11.449, -6.61, 0.0], [0.0, 0.0, 29.85]], "symbols": ["Sn", "Se", "Se", "Sn", "Se", "Se", "Sn", "Se", "Se", "Sn", "Se", "Se", "Sn", "Se", "Se", "Sn", "Se", "Se", "Sn", "Se", "Se", "Sn", "Se", "Se", "Sn", "Se", "Se", "Sn", "Se", "Se", "Sn", "Se", "Se", "Sn", "Se", "Se", "Y", "Y", "Y", "Y", "Y", "Y", "Y", "Y", "Y", "Y", "Y", "Y", "Y", "Y", "Y", "Y", "Y", "Y", "Y", "Y", "Y", "Y", "Y", "Y", "Y", "Y", "Y", "Y", "Y", "Y", "Y", "Y", "Y", "Y", "Y", "Y", "Y", "Y", "Y", "Y", "Y", "Y", "Y", "Y", "Y", "Y", "Y", "Y", "Y", "Y", "Y", "Y"], "positions_A": [[-19.879, 1.262, 20.695], [-19.947, 3.542, 22.162], [-18.653, 3.361, 17.284], [-16.206, 1.451, 20.884], [-16.118, 3.547, 22.591], [-14.706, 1.487, 17.282], [-17.856, 4.678, 20.854], [-17.993, 6.872, 22.432], [-15.062, 5.836, 17.287], [-19.937, 8.118, 21.058], [-19.932, 10.155, 22.85], [-16.494, 10.454, 15.016], [-14.255, 4.497, 20.874], [-14.207, 6.875, 22.19], [-11.871, 4.089, 17.689], [-16.205, 7.957, 20.713], [-15.997, 10.133, 22.345], [-14.165, 9.17, 17.667], [-18.159, 11.166, 21.068], [-18.066, 13.478, 22.44], [-17.822, 12.822, 17.683], [-10.242, 4.561, 21.057], [-10.431, 6.967, 22.313], [-10.439, 6.404, 15.033], [-12.284, 7.641, 20.563], [-12.297, 10.16, 21.467], [-10.546, 9.087, 17.657], [-14.495, 11.405, 20.592], [-14.184, 13.448, 22.222], [-12.275, 12.255, 17.657], [-10.135, 11.447, 20.558], [-10.463, 13.369, 22.338], [-7.268, 13.606, 17.683], [-12.256, 14.644, 20.736], [-12.292, 16.737, 22.451], [-9.992, 13.707, 15.047], [-0.836, 0.241, 17.444], [-0.886, 3.557, 15.718], [-3.775, 1.327, 15.454], [-5.956, -1.334, 15.766], [-8.941, -4.434, 15.455], [-1.355, 7.19, 15.452], [-3.772, 5.194, 17.484], [-7.338, 1.858, 15.427], [-9.466, -1.342, 17.428], [-2.571, 10.414, 15.774], [-5.544, 8.221, 15.776], [-7.596, 5.422, 15.419], [-10.567, 3.428, 15.429], [-2.055, -0.508, 12.568], [-2.936, 3.051, 12.568], [-5.578, 0.508, 12.568], [-8.22, -2.034, 12.568], [-10.862, -4.576, 12.568], [-3.816, 6.61, 12.568], [-6.458, 4.068, 12.568], [-9.1, 1.525, 12.568], [-0.294, 5.593, 12.568], [-4.697, 10.169, 12.568], [-7.339, 7.627, 12.568], [-9.981, 5.084, 12.568], [-1.174, 9.152, 12.568], [0.0, 0.0, 9.737], [-0.881, 3.559, 9.737], [-3.523, 1.017, 9.737], [-6.165, -1.525, 9.737], [-8.807, -4.068, 9.737], [-1.761, 7.118, 9.737], [-4.403, 4.576, 9.737], [-7.045, 2.034, 9.737], [-9.687, -0.508, 9.737], [-2.642, 10.677, 9.737], [-5.284, 8.135, 9.737], [-7.926, 5.593, 9.737], [-10.568, 3.051, 9.737], [-2.055, -0.508, 7.0], [-2.936, 3.051, 7.0], [-5.578, 0.508, 7.0], [-8.22, -2.034, 7.0], [-10.862, -4.576, 7.0], [-3.816, 6.61, 7.0], [-6.458, 4.068, 7.0], [-9.1, 1.525, 7.0], [-0.294, 5.593, 7.0], [-4.697, 10.169, 7.0], [-7.339, 7.627, 7.0], [-9.981, 5.084, 7.0], [-1.174, 9.152, 7.0]]}, "structure_after_dft": {"cell_A": [[0.0, 13.22, 0.0], [-11.449, -6.61, 0.0], [0.0, 0.0, 29.85]], "symbols": ["Sn", "Se", "Se", "Sn", "Se", "Se", "Sn", "Se", "Se", "Sn", "Se", "Se", "Sn", "Se", "Se", "Sn", "Se", "Se", "Sn", "Se", "Se", "Sn", "Se", "Se", "Sn", "Se", "Se", "Sn", "Se", "Se", "Sn", "Se", "Se", "Sn", "Se", "Se", "Y", "Y", "Y", "Y", "Y", "Y", "Y", "Y", "Y", "Y", "Y", "Y", "Y", "Y", "Y", "Y", "Y", "Y", "Y", "Y", "Y", "Y", "Y", "Y", "Y", "Y", "Y", "Y", "Y", "Y", "Y", "Y", "Y", "Y", "Y", "Y", "Y", "Y", "Y", "Y", "Y", "Y", "Y", "Y", "Y", "Y", "Y", "Y", "Y", "Y", "Y", "Y"], "positions_A": [[-19.884, 1.238, 20.578], [-19.937, 3.533, 22.048], [-18.647, 3.338, 17.333], [-16.262, 1.519, 20.793], [-16.125, 3.554, 22.591], [-14.688, 1.499, 17.33], [-17.816, 4.694, 20.791], [-18.02, 6.897, 22.361], [-15.076, 5.848, 17.33], [-19.969, 8.174, 21.019], [-19.941, 10.166, 22.874], [-16.626, 10.329, 15.113], [-14.293, 4.45, 20.791], [-14.234, 6.865, 22.054], [-11.914, 4.17, 17.808], [-16.251, 7.969, 20.593], [-15.977, 10.144, 22.237], [-14.162, 9.152, 17.671], [-18.203, 11.129, 21.015], [-18.077, 13.46, 22.351], [-17.724, 12.821, 17.808], [-10.197, 4.568, 21.009], [-10.456, 6.995, 22.219], [-10.289, 6.364, 15.119], [-12.299, 7.656, 20.438], [-12.31, 10.164, 21.399], [-10.519, 9.088, 17.671], [-14.491, 11.408, 20.448], [-14.2, 13.482, 22.058], [-12.283, 12.273, 17.672], [-10.145, 11.432, 20.444], [-10.491, 13.35, 22.236], [-7.321, 13.527, 17.806], [-12.237, 14.674, 20.592], [-12.279, 16.745, 22.354], [-10.036, 13.836, 15.126], [-0.807, 0.253, 17.303], [-0.874, 3.562, 15.782], [-3.775, 1.274, 15.457], [-5.956, -1.376, 15.772], [-8.89, -4.412, 15.458], [-1.403, 7.216, 15.459], [-3.771, 5.16, 17.314], [-7.387, 1.8, 15.57], [-9.487, -1.335, 17.31], [-2.609, 10.431, 15.772], [-5.505, 8.239, 15.773], [-7.534, 5.411, 15.57], [-10.592, 3.479, 15.572], [-2.055, -0.508, 12.622], [-2.936, 3.051, 12.622], [-5.578, 0.508, 12.622], [-8.22, -2.034, 12.622], [-10.862, -4.576, 12.622], [-3.816, 6.61, 12.622], [-6.458, 4.068, 12.622], [-9.1, 1.525, 12.622], [-0.294, 5.593, 12.622], [-4.697, 10.169, 12.622], [-7.339, 7.627, 12.622], [-9.981, 5.084, 12.622], [-1.174, 9.152, 12.622], [0.0, 0.0, 9.789], [-0.881, 3.559, 9.789], [-3.523, 1.017, 9.789], [-6.165, -1.525, 9.789], [-8.807, -4.068, 9.789], [-1.761, 7.118, 9.789], [-4.403, 4.576, 9.789], [-7.045, 2.034, 9.789], [-9.687, -0.508, 9.789], [-2.642, 10.677, 9.789], [-5.284, 8.135, 9.789], [-7.926, 5.593, 9.789], [-10.568, 3.051, 9.789], [-2.055, -0.508, 6.998], [-2.936, 3.051, 6.998], [-5.578, 0.508, 6.998], [-8.22, -2.034, 6.998], [-10.862, -4.576, 6.998], [-3.816, 6.61, 6.998], [-6.458, 4.068, 6.998], [-9.1, 1.525, 6.998], [-0.294, 5.593, 6.998], [-4.697, 10.169, 6.998], [-7.339, 7.627, 6.998], [-9.981, 5.084, 6.998], [-1.174, 9.152, 6.998]]}}, {"contact_thickness": "5 planes", "contact_strains": [-0.0006, -0.0006], "area_A2": 151.35, "weight": 0.5, "values": {"electron_barrier_eV": -0.057, "hole_barrier_eV": 1.492, "work_function_of_slab_underside_eV": 3.335, "vacuum_level_change_on_adding_sheet_eV": 1.682, "rigid_work_of_separation_J_per_m2": 8.463, "spacing_between_outer_planes_A": 0.975}, "largest_force_eV_per_A": 0.021, "structure_from_learned_potential": {"cell_A": [[0.0, 13.22, 0.0], [-11.449, -6.61, 0.0], [0.0, 0.0, 32.724]], "symbols": ["Sn", "Se", "Se", "Sn", "Se", "Se", "Sn", "Se", "Se", "Sn", "Se", "Se", "Sn", "Se", "Se", "Sn", "Se", "Se", "Sn", "Se", "Se", "Sn", "Se", "Se", "Sn", "Se", "Se", "Sn", "Se", "Se", "Sn", "Se", "Se", "Sn", "Se", "Se", "Y", "Y", "Y", "Y", "Y", "Y", "Y", "Y", "Y", "Y", "Y", "Y", "Y", "Y", "Y", "Y", "Y", "Y", "Y", "Y", "Y", "Y", "Y", "Y", "Y", "Y", "Y", "Y", "Y", "Y", "Y", "Y", "Y", "Y", "Y", "Y", "Y", "Y", "Y", "Y", "Y", "Y", "Y", "Y", "Y", "Y", "Y", "Y", "Y", "Y", "Y", "Y", "Y", "Y", "Y", "Y", "Y", "Y", "Y", "Y", "Y", "Y", "Y", "Y", "Y"], "positions_A": [[-14.496, -1.806, 23.451], [-14.184, 0.244, 25.072], [-12.28, -0.966, 20.517], [-10.134, -1.761, 23.403], [-10.462, 0.158, 25.186], [-7.274, 0.378, 20.549], [-12.254, 1.44, 23.588], [-12.288, 3.526, 25.314], [-9.998, 0.486, 17.906], [-14.25, 4.511, 23.74], [-14.204, 6.888, 25.057], [-11.874, 4.088, 20.551], [-8.483, 1.528, 23.922], [-8.48, 3.558, 25.724], [-5.061, 3.828, 17.887], [-10.236, 4.574, 23.927], [-10.427, 6.985, 25.172], [-10.433, 6.4, 17.899], [-12.285, 7.65, 23.424], [-12.294, 10.172, 24.32], [-10.546, 9.087, 20.518], [-4.754, 1.365, 23.586], [-4.54, 3.539, 25.22], [-2.715, 2.557, 20.529], [-6.705, 4.564, 23.94], [-6.617, 6.884, 25.296], [-6.374, 6.211, 20.549], [-8.429, 7.878, 23.543], [-8.493, 10.163, 25.001], [-7.205, 9.965, 20.148], [-4.759, 8.079, 23.74], [-4.666, 10.17, 25.453], [-3.257, 8.096, 20.145], [-6.395, 11.306, 23.71], [-6.544, 13.494, 25.296], [-3.616, 12.443, 20.152], [-0.835, 0.24, 20.305], [-0.887, 3.555, 18.58], [-3.776, 1.322, 18.319], [-5.958, -1.34, 18.63], [-8.941, -4.435, 18.316], [-1.361, 7.188, 18.312], [-3.775, 5.188, 20.338], [-7.346, 1.848, 18.294], [-9.472, -1.344, 20.274], [-2.572, 10.414, 18.638], [-5.544, 8.219, 18.643], [-7.593, 5.416, 18.285], [-10.567, 3.426, 18.294], [-2.055, -0.508, 15.433], [-2.936, 3.051, 15.433], [-5.578, 0.508, 15.433], [-8.22, -2.034, 15.433], [-10.862, -4.576, 15.433], [-3.816, 6.61, 15.433], [-6.458, 4.068, 15.433], [-9.1, 1.525, 15.433], [-0.294, 5.593, 15.433], [-4.697, 10.169, 15.433], [-7.339, 7.627, 15.433], [-9.981, 5.084, 15.433], [-1.174, 9.152, 15.433], [0.0, 0.0, 12.606], [-0.881, 3.559, 12.606], [-3.523, 1.017, 12.606], [-6.165, -1.525, 12.606], [-8.807, -4.068, 12.606], [-1.761, 7.118, 12.606], [-4.403, 4.576, 12.606], [-7.045, 2.034, 12.606], [-9.687, -0.508, 12.606], [-2.642, 10.677, 12.606], [-5.284, 8.135, 12.606], [-7.926, 5.593, 12.606], [-10.568, 3.051, 12.606], [-2.055, -0.508, 9.734], [-2.936, 3.051, 9.734], [-5.578, 0.508, 9.734], [-8.22, -2.034, 9.734], [-10.862, -4.576, 9.734], [-3.816, 6.61, 9.734], [-6.458, 4.068, 9.734], [-9.1, 1.525, 9.734], [-0.294, 5.593, 9.734], [-4.697, 10.169, 9.734], [-7.339, 7.627, 9.734], [-9.981, 5.084, 9.734], [-1.174, 9.152, 9.734], [0.0, 0.0, 7.0], [-0.881, 3.559, 7.0], [-3.523, 1.017, 7.0], [-6.165, -1.525, 7.0], [-8.807, -4.068, 7.0], [-1.761, 7.118, 7.0], [-4.403, 4.576, 7.0], [-7.045, 2.034, 7.0], [-9.687, -0.508, 7.0], [-2.642, 10.677, 7.0], [-5.284, 8.135, 7.0], [-7.926, 5.593, 7.0], [-10.568, 3.051, 7.0]]}, "structure_after_dft": {"cell_A": [[0.0, 13.22, 0.0], [-11.449, -6.61, 0.0], [0.0, 0.0, 32.724]], "symbols": ["Sn", "Se", "Se", "Sn", "Se", "Se", "Sn", "Se", "Se", "Sn", "Se", "Se", "Sn", "Se", "Se", "Sn", "Se", "Se", "Sn", "Se", "Se", "Sn", "Se", "Se", "Sn", "Se", "Se", "Sn", "Se", "Se", "Sn", "Se", "Se", "Sn", "Se", "Se", "Y", "Y", "Y", "Y", "Y", "Y", "Y", "Y", "Y", "Y", "Y", "Y", "Y", "Y", "Y", "Y", "Y", "Y", "Y", "Y", "Y", "Y", "Y", "Y", "Y", "Y", "Y", "Y", "Y", "Y", "Y", "Y", "Y", "Y", "Y", "Y", "Y", "Y", "Y", "Y", "Y", "Y", "Y", "Y", "Y", "Y", "Y", "Y", "Y", "Y", "Y", "Y", "Y", "Y", "Y", "Y", "Y", "Y", "Y", "Y", "Y", "Y", "Y", "Y", "Y"], "positions_A": [[-14.49, -1.807, 23.296], [-14.199, 0.271, 24.902], [-12.286, -0.944, 20.521], [-10.145, -1.783, 23.292], [-10.49, 0.137, 25.082], [-7.33, 0.308, 20.657], [-12.235, 1.463, 23.438], [-12.277, 3.53, 25.206], [-10.048, 0.618, 17.971], [-14.29, 4.456, 23.642], [-14.234, 6.871, 24.904], [-11.911, 4.176, 20.658], [-8.517, 1.573, 23.872], [-8.492, 3.563, 25.73], [-5.176, 3.71, 17.961], [-10.195, 4.575, 23.863], [-10.456, 7.002, 25.071], [-10.285, 6.373, 17.965], [-12.298, 7.662, 23.289], [-12.309, 10.17, 24.25], [-10.518, 9.09, 20.52], [-4.804, 1.367, 23.446], [-4.526, 3.542, 25.09], [-2.714, 2.542, 20.52], [-6.754, 4.527, 23.872], [-6.627, 6.858, 25.207], [-6.274, 6.207, 20.658], [-8.433, 7.853, 23.43], [-8.487, 10.15, 24.896], [-7.197, 9.945, 20.192], [-4.817, 8.135, 23.643], [-4.676, 10.17, 25.441], [-3.238, 8.114, 20.19], [-6.366, 11.314, 23.642], [-6.57, 13.514, 25.216], [-3.633, 12.458, 20.189], [-0.808, 0.258, 20.154], [-0.875, 3.563, 18.63], [-3.771, 1.264, 18.307], [-5.957, -1.38, 18.626], [-8.884, -4.403, 18.307], [-1.416, 7.218, 18.307], [-3.769, 5.159, 20.163], [-7.392, 1.796, 18.42], [-9.491, -1.336, 20.158], [-2.614, 10.434, 18.626], [-5.502, 8.242, 18.626], [-7.53, 5.412, 18.42], [-10.596, 3.484, 18.421], [-2.055, -0.508, 15.478], [-2.936, 3.051, 15.478], [-5.578, 0.508, 15.478], [-8.22, -2.034, 15.478], [-10.862, -4.576, 15.478], [-3.816, 6.61, 15.478], [-6.458, 4.068, 15.478], [-9.1, 1.525, 15.478], [-0.294, 5.593, 15.478], [-4.697, 10.169, 15.478], [-7.339, 7.627, 15.478], [-9.981, 5.084, 15.478], [-1.174, 9.152, 15.478], [0.0, 0.0, 12.654], [-0.881, 3.559, 12.654], [-3.523, 1.017, 12.654], [-6.165, -1.525, 12.654], [-8.807, -4.068, 12.654], [-1.761, 7.118, 12.654], [-4.403, 4.576, 12.654], [-7.045, 2.034, 12.654], [-9.687, -0.508, 12.654], [-2.642, 10.677, 12.654], [-5.284, 8.135, 12.654], [-7.926, 5.593, 12.654], [-10.568, 3.051, 12.654], [-2.055, -0.508, 9.79], [-2.936, 3.051, 9.79], [-5.578, 0.508, 9.79], [-8.22, -2.034, 9.79], [-10.862, -4.576, 9.79], [-3.816, 6.61, 9.79], [-6.458, 4.068, 9.79], [-9.1, 1.525, 9.79], [-0.294, 5.593, 9.79], [-4.697, 10.169, 9.79], [-7.339, 7.627, 9.79], [-9.981, 5.084, 9.79], [-1.174, 9.152, 9.79], [0.0, 0.0, 6.995], [-0.881, 3.559, 6.995], [-3.523, 1.017, 6.995], [-6.165, -1.525, 6.995], [-8.807, -4.068, 6.995], [-1.761, 7.118, 6.995], [-4.403, 4.576, 6.995], [-7.045, 2.034, 6.995], [-9.687, -0.508, 6.995], [-2.642, 10.677, 6.995], [-5.284, 8.135, 6.995], [-7.926, 5.593, 6.995], [-10.568, 3.051, 6.995]]}}], "notes_on_the_results": {"notes": ["in the first cell, the contact's top atoms have rearranged, by up to 1.56 Å over the learned potential's relaxation and DFT's, while the slab's underside was held flat, so the barriers and the step in the vacuum level include any change that this makes in the contact", "in the first cell, the atoms of the sheet's lowest plane lie from −0.90 to 1.80 Å over the contact's top plane, and the barriers are means over places that differ by up to 0.24 eV", "in the second cell, the contact's top atoms have rearranged, by up to 1.56 Å over the learned potential's relaxation and DFT's, while the slab's underside was held flat, so the barriers and the step in the vacuum level include any change that this makes in the contact", "in the second cell, the atoms of the sheet's lowest plane lie from −0.90 to 1.80 Å over the contact's top plane, and the barriers are means over places that differ by up to 0.24 eV", "in the slab's own method the sheet's conduction edge lies at −0.25 eV from the Fermi level, so with 0.1 eV of smearing electrons enter that band and hold the Fermi level there; the electron barrier uses HSE06's edge with its spin–orbit shift, which lies at +0.19 eV from that one", "a bond in the sheet has changed by over 10%, so the barriers only say where the free sheet's edges would lie"]}, "run_times": ["starting structure from the learned potential PET-MAD, 2 runs (88 to 101 atoms): 131 to 146 s each on 16 vCPUs (AMD EPYC).", "r²SCAN+rVV10 relaxation in our DFT code (88 atoms): 3,386 s on 16 vCPUs (Intel Xeon).", "r²SCAN+rVV10 single point in our DFT code, 2 runs (88 to 101 atoms): 162 to 230 s each on 60 vCPUs (AMD EPYC, Intel Xeon).", "r²SCAN+rVV10 single points on the whole and its two parts in our DFT code (88 atoms): 465 s on 16 vCPUs (AMD EPYC).", "r²SCAN+rVV10 relaxation in our DFT code (101 atoms): 983 s on 60 vCPUs (Intel Xeon).", "r²SCAN+rVV10 single points on the whole and its two parts in our DFT code (101 atoms): 403 s on 60 vCPUs (Intel Xeon)."]}